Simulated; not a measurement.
{"formula": "Ba2ZnSb2", "space_group": "Ibam", "property": "point defect", "of": {"defect": "Sb on Zn's site"}, "method": {"name": "r²SCAN+rVV10 supercell at one k-point, searched from several starting structures in PBEsol, corrected for its size, and set against HSE06's band edges", "program": "VASP 6.6.1, with our DFT code for the band edges and the permittivity, and pydefect 0.10.1 for the correction", "known_error": "This sort of defect wasn't checked systematically, but donors' levels deeper than 0.1 eV were 0.4 eV from measured ones on average, and anion vacancies' 0.6 eV; formation energies were 0.5 eV off for Schottky and Frenkel pairs, nearly all in halides, and a like calculation of neutral oxygen vacancies was 0.8 eV off."}, "notes": ["Charges from +3 to −3 were calculated, in a supercell of 50 atoms whose images lie 13.1 Å apart. There, at one mean-value k-point, away from Γ, VASP relaxed 25 defect structures with PBEsol, and then, with r²SCAN+rVV10, the best at each charge that the defect held. A relaxation stops, often at its first step in the second functional, once it is predicted to gain under 4 meV more in the first or 8 meV in the second, and that gain is counted. One that runs out of steps may have up to 50 meV left. The size correction (after Kumagai and Oba) uses a static permittivity of 16 to 23 by axis.", "The remaining notes are on the crystal's structure and ground state.", "Without spin–orbit coupling, a narrow gap in r²SCAN+rVV10 of a compound of Sb, Te, Hg or Tl can be too wide as well as too narrow.", "With spin–orbit coupling a gap in r²SCAN+rVV10 is usually too narrow, so it needn't be nearer the real one than the gap without."], "caution": "Some of these results are doubtful; see the notes after them.", "structure": {"cell": {"a": 7.197, "b": 14.161, "c": 6.966}, "sites": [["Ba", "8j", 0.2038, 0.3632, 0], ["Zn", "4a", 0, 0, 0.25], ["Sb", "8j", 0.2054, 0.1104, 0]], "relaxed_in": "r²SCAN+rVV10", "starting_structure": "a measured one from the Crystallography Open Database"}, "values": {"host_band_gap_eV": 0.8, "stable_charges": [1, -1], "further_charges_may_be_stable": true, "transition_levels": [{"charges": "+1/-1", "above_valence_band_eV": 0.24, "below_conduction_band_eV": 0.56}], "formation_energy_with_fermi_level_at_valence_band_top_eV": {"+1": 1.33, "0": 1.62, "-1": 1.81, "-2": 2.78, "-3": 3.98}, "formation_energy_with_fermi_level_in_mid_gap_eV": 1.41, "growth_for_these_energies": {"favours_the_defect": "most", "chemical_potentials_from_elements_at_0_K_eV": {"Sb": -0.2, "Zn": -0.3}, "in_equilibrium_with": ["solid Ba₂Sb₃ from the Materials Project"]}, "opposite_growth": {"chemical_potentials_from_elements_at_0_K_eV": {"Sb": -1.27, "Zn": -0.13}, "in_equilibrium_with": ["solid Ba₅Sb₄ from the Materials Project", "solid BaZn₁₃ from the Materials Project"], "adds_to_formation_energy_eV": 1.24}, "capture_of_a_carrier": {"charge_before": 1, "captures": "electron", "zero_phonon_line_eV": 0.51, "relaxation_energy_eV": 0.63, "mean_phonon_energy_meV": null, "huang_rhys_factor": null, "classical_barrier_to_nonradiative_capture_eV": null, "emission_peak_if_radiative_eV": null, "emission_width_at_300_K_eV": null}}, "ground_state": {"method": "r²SCAN+rVV10", "program": "our DFT code", "energy_above_hull_meV_per_atom": 0, "magnetic_order": "none"}, "notes_on_the_results": {"notes": ["Aligned by the mean electrostatic potential, HSE06's valence-band top lies 0.15 eV below r²SCAN+rVV10's, and its conduction-band bottom 0.16 eV above r²SCAN+rVV10's, whose gap is 0.48 eV with the supercell's settings. These values leave out spin–orbit coupling, which narrows the ground state's gap by 0.20 eV. Unless it is said below, a deep level stays put while those edges move, so its depth changes by that edge's shift.", "The level (+1/−1) takes more than one electron at once, but there the charge 0 lies 0.05 eV higher, so near that a negative U isn't shown.", "At a charge of +1, it has 4 Sb at 2.95 Å, 4 Ba at 3.50 Å and 2 Zn at 3.53 Å, where Zn had 4 Sb at 2.77 Å, 4 Ba at 3.37 Å and 2 Zn at 3.48 Å. At a charge of −1, it has 2 Sb at 2.78 Å and 4 Ba at 3.23 to 3.36 Å, where Zn had 4 Sb at 2.77 Å and 4 Ba at 3.37 Å (of which 2 Ba are now 5.31 Å away and 2 Sb are now 5.09 Å away), and lies 2.8 Å off the site.", "At a charge of +1 the defect can capture an electron from the conduction-band bottom, which frees 0.51 eV. The atoms then rearrange, by 32.5 amu^½ Å in mass-weighted distance, and give 0.63 eV to phonons, which is more than that, so it gives off no light. Of that relaxation, 0.07 eV is the correction for the cell's size, mostly for the ions' polarisation beyond it. The motion and its forces are only those within the cell. An atom moves by 1.5 Å or more, so that distance is too long if a like site lies nearer. By the forces that set off that motion, the phonons' mean energy is 6 meV, and so the Huang–Rhys factor is 98. The two states' parabolas cross 0.01 eV up, which is the classical barrier to capture without light. Any error in HSE06's gap passes into these energies. This capture is at the level (+1/0), 0.29 eV above the valence-band top and 0.51 eV below the conduction-band bottom. That isn't among the levels above, since the state at a charge of 0 misses being stable by 0.05 eV where it comes nearest. In that state, with one unpaired electron, it has 2 Sb at 2.76 Å and 4 Ba at 3.26 to 3.36 Å, where Zn had 4 Sb at 2.77 Å and 4 Ba at 3.37 Å (of which 2 Ba are now 5.37 Å away and 2 Sb are now 5.13 Å away), and lies 2.8 Å off the site. One pair of parabolas doesn't describe so long a move, so the phonons' energy, the Huang–Rhys factor and the barrier can't be trusted. In our tests in GaN, this method's emission peaks were 0.15 to 0.9 eV too low.", "Not every starting structure settled in the search for a distortion that traps a hole at a charge of −1, so a lower state at a charge of 0 may have been missed.", "At a charge of −1 it has moved so far that it is really an interstitial beside a vacancy. Only the nearest neighbours are listed, so longer bonds may be left out."]}, "run_times": {"this_property": ["Our DFT code, r²SCAN single point, 2 runs (10 atoms): 12 s (32 k-points) and 15 s (128 k-points) on 4 vCPUs (AMD EPYC).", "Our DFT code, r²SCAN single point with band energies (10 atoms, 72 k-points, bands at 80 k-points): 10 s on 16 vCPUs (AMD EPYC).", "Our DFT code, r²SCAN single point with band energies, 2 runs (10 atoms): 9 s (48 k-points, bands at 4 k-points) and 18 s (72 k-points, bands at 22 k-points) on 4 vCPUs.", "Our DFT code, HSE06 single point with band energies (10 atoms, 48 k-points, bands at 2 k-points): 3.6 min on 16 vCPUs (AMD EPYC).", "Our DFT code, r²SCAN DFPT Γ-point phonons, permittivity and Born charges with their ground state (10 atoms, 128 k-points, further k-points of its own for the field's response): 8.3 min on 4 vCPUs (Intel Xeon 6975P-C).", "pydefect, finite-size charge corrections, 27 runs: 2 to 4 s each on 4 vCPUs, summing to 71 s.", "Its runs, timed or not, include those on the perfect crystal, and any on an element, but not those behind its hull of competing phases."]}}